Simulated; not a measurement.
{"formula": "CsPaO3", "space_group": "Pm-3m", "property": "orbital make-up of the electronic states", "method": {"name": "r²SCAN, with Löwdin's projections of the states", "program": "our DFT code", "known_error": "In our tests on 61 crystals, our DFT code and VASP agreed within 0.05 eV on a centre and 1 point on a share nine times in ten, but another choice of orbitals often changes a share by 10 to 60% of itself, and typically moves a centre by 0.1 eV, or by 0.3 for an early metal's d and 0.7 for a metal's p."}, "notes": ["Our DFT code projects the states on free atoms' orbitals, made orthogonal by Löwdin's method, and our own script averages over energy, so counts and shares are approximate.", "A shell's centre is the mean energy of the middle 80% of its filled states, over all its element's atoms, and its marks are the means around their 10% and 90% points. Its count includes its share of the bonds, so a formally empty shell has one too.", "What a shell has below the lowest energy that is counted, as in the 2s bands of N, O and F, is left out, so its count can be short.", "Energies are from the valence-band top, and states are counted down to −12 eV, or −17 for Cs 5p. A shell may have gaps between its marks, so its centre is a mean and needn't be a level. Weight in a distant band can pull a mark far out, and the centre too.", "In reality the 5f states of Pa are much changed by spin–orbit coupling and by correlation, which are left out, so their figures are only a rough guide.", "The shares of the highest filled and the lowest empty state are means over any states that are degenerate with them. Those within 0.3 eV can differ, since a flatter band nearby can outweigh that state.", "The rest of the states lies in shells that aren't named, such as most elements' outer s, or in no orbital, as between the atoms. Most metals' empty p shells aren't projected on, so their neighbours' counts and shares take in part of that weight.", "The empty d shell of Cs isn't projected on, so the other atoms' shares take in part of that weight.", "The d shell of Pa is wide enough to take in part of the neighbours' states, so its weight in the filled states can be too high.", "These states are calculated without spin–orbit coupling, which would split Cs 5p.", "The remaining notes are on the crystal's structure and ground state.", "Few compounds of Pa have been made, so a missing competing phase is likelier than usual.", "Where empty 5f levels set the gap, that in r²SCAN can be far narrower than a hybrid functional's, and we haven't tested it against measurement.", "With spin–orbit coupling a gap in r²SCAN is usually too narrow, so it needn't be nearer the real one than the gap without."], "caution": "The crystal's structure or ground state is in some doubt; see the notes after the results.", "values": {"filled_shells": {"Cs 5p": {"electrons_per_atom": 5.9, "centre_eV": -6.32, "lower_mark_eV": -6.7, "upper_mark_eV": -4.0}, "Pa 6d": {"electrons_per_atom": 1.6, "centre_eV": -2.86, "lower_mark_eV": -6.0, "upper_mark_eV": -1.7}, "Pa 5f": {"electrons_per_atom": 1.5, "centre_eV": -1.61, "lower_mark_eV": -2.8, "upper_mark_eV": -0.7}, "O 2p": {"electrons_per_atom": 4.7, "centre_eV": -1.69, "lower_mark_eV": -3.3, "upper_mark_eV": -0.6}}, "shares_within_0.3_eV_of_the_valence_band_top_percent": {"O 2p": 82, "Pa 5f": 5, "Pa 6d": 1, "the rest": 12}, "shares_within_0.3_eV_of_the_conduction_band_bottom_percent": {"Pa 5f": 98, "Pa 6d": 1, "the rest": 1}, "shares_of_the_highest_filled_state_percent": {"O 2p": 83, "Pa 5f": 4, "the rest": 12}, "shares_of_the_lowest_empty_state_percent": {"Pa 5f": 99, "the rest": 1}}, "structure": {"cell": {"a": 4.43}, "sites": [["Cs", "1a", 0, 0, 0], ["Pa", "1b", 0.5, 0.5, 0.5], ["O", "3c", 0, 0.5, 0.5]], "relaxed_in": "r²SCAN", "starting_structure": "a calculated one from the Materials Project"}, "ground_state": {"method": "r²SCAN", "program": "our DFT code", "energy_above_hull_meV_per_atom": 5, "magnetic_order": "none"}, "notes_on_the_results": {"notes": ["The highest energy at which Cs 5p holds most of the states is −5.97 eV, and the next band begins 1.90 eV above that.", "The remaining notes are on the crystal's structure and ground state.", "The crystal lies 5 meV per atom above another structure of this formula, one from our own calculations in space group Fd-3m."]}, "run_times": {"this_property": ["Our DFT code, r²SCAN single point with density of states (5 atoms, 6×6×6 k-mesh, 13×13×13 k-mesh for the density of states): 5 s on 4 vCPUs (AMD EPYC)."]}}